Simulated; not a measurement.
{"formula": "Y2Fe14B", "space_group": "P4_2/mnm", "property": "a calculation that gave no result", "of": "relaxed structure and ground state", "method": {"name": "vdW-DF3-opt2", "program": "VASP 6.6.1", "in_general": "The crystal is relaxed with density functional theory in VASP, a plane-wave PAW code, using vdW-DF3-opt2, a nonlocal van der Waals functional, with spin. DFT starts from a learned potential's guess (PET-MAD or PET-OMat) where that lies near the starting structure, and from the starting structure too where the guess goes far. A few collinear magnetic orders are tried wherever a moment survives, and the relaxation keeps the starting symmetry unless such an order lowers it. All this is at 0 K, for perfectly ordered crystals, without zero-point energy, spin–orbit coupling or a Hubbard U. VASP gives the energies, forces and stresses, and our own optimiser moves the atoms and the cell, with the stress corrected for the finite cutoff."}, "notes": ["Its times may leave out other runs that it had begun."], "structure": {"relaxed_in": null, "starting_structure": "a measured one from the Crystallography Open Database", "before_relaxation": {"space_group": "P4_2/mnm", "cell": {"a": 8.758, "c": 12.005}, "sites": [["Y", "4f", 0.143, 0.143, 0], ["Y", "4g", 0.27, 0.73, 0], ["Fe", "4c", 0, 0.5, 0], ["Fe", "4e", 0, 0, 0.385], ["Fe", "8j", 0.182, 0.182, 0.254], ["Fe", "8j", 0.402, 0.402, 0.295], ["Fe", "16k", 0.037, 0.64, 0.176], ["Fe", "16k", 0.067, 0.724, 0.372], ["B", "4f", 0.377, 0.377, 0]]}}, "notes_on_the_results": {"notes": ["It was stopped before it finished."]}, "run_times": {"this_calculation": ["The learned potential PET-OMat, first guess at the structure, which DFT may not use (68 atoms): 11 s on 4 vCPUs (AMD EPYC).", "VASP, vdW-DF3-opt2 single point (68 atoms, 8 k-points, spin-polarised, light settings): 30 min on 32 vCPUs (Intel Xeon).", "The learned potential PET-OMat, finite-difference Hessian to precondition DFT's relaxation (68 atoms): 16 s on 4 vCPUs (AMD EPYC).", "VASP, vdW-DF3-opt2 relaxation, unfinished (68 atoms, 36 k-points, spin-polarised): 10 h on 32 vCPUs (AMD EPYC).", "Together these used 336 vCPU-hours."]}}